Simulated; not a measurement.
{"step": "AlCpCl* → AlCl* + (Cp)*", "abbreviations": {"Cp": "cyclopentadienyl, C5H5"}, "face": "Al₃Ta(110)", "about": "Part of a network of reactions for the thermal atomic layer deposition of Al3Ta on itself. The slab was cut from the crystal at rev-vdW-DF2's lattice (a = 3.846, c = 8.550 Å), and is 8.1 Å thick, with its lowest 57% of atoms held and Al outermost. In rev-vdW-DF2 it had the lowest surface energy of 23 endings of 9 low-index faces that aren't polar, each in its smallest cell, at chemical potentials midway between those of the film's equilibria with its two neighbouring solids. In rev-vdW-DF2's tests of this slab with Cl, CO and an adatom, a finer k-mesh than the energies' moved an energy of adsorption by up to 0.01 eV (0.7%), a wider cell (where the site was the same) by 0.01 eV (0.6%), and more held layers by 0.04 eV (2.3%), where the percentages are of those energies' mean size.", "method": "Plane-wave PAW DFT in our DFT code. rev-vdW-DF2 made the structures and vibrations, from starts that learned potentials proposed, and r²SCAN+rVV10, optB88-vdW and RPBE are single points on those structures. optB88-vdW is close kin to rev-vdW-DF2, so their agreement shows little, and RPBE has no dispersion, so it binds large fragments too weakly. A star marks what is adsorbed. Each fragment is alone in its cell on a clean face, where a film that grows is crowded and rough. Energies are electronic, with no zero-point energy unless they say so. The slab is Al66Ta18, with its lowest 48 atoms held, in a cell of 1.40 nm² by 25 Å, with a dipole correction. Its k-mesh is 2×2 shifted for structures and 3×3 for energies, which are extrapolated from a Gaussian smearing of 0.2 eV. Each energy had a search for lower electronic states. rev-vdW-DF2's also tested for a magnet, and the other methods have spin only where it found one. Wavenumbers are with the slab held still, so by the reduced mass the stretch of a bond to one of its atoms is too low, by up to about half where that atom is much the lighter. Reactants and products are each at their lowest found, and apart, from runs that aren't among those timed here. Atoms count as bonded within 1.22 times the sum of their covalent radii plus 0.1 Å, and hollows of different stacking aren't told apart.", "search": "The learned potential PET-MAD began 32 scans, and refined the lowest, which it also tried at 24 other places. Another learned potential climbed from 32 copies of the lowest tops. DFT tried 4 of the lowest paths, and a lower one may exist. Moves between sites and conformers are taken to be faster than the step. One calculator jumped between all these structures, which is the likely cause of any warning on its trajectory's energy.", "known_errors": ["Against 15 barriers of small molecules on Ru, Rh, Ir and NiAl, derived from measurements (three are those of functionals that match molecular beams, one of them RPBE), the mean absolute error was 0.41 eV (46% of the mean size) in rev-vdW-DF2, 0.50 (55%) in r²SCAN+rVV10, 0.35 (39%) in optB88-vdW and 0.16 (18%) in RPBE. On average rev-vdW-DF2 put the 7 from the gas 0.56 eV (77%) too low, the 5 splittings on the surface 0.29 eV (31%) too low and the 3 recombinations 0.28 eV (22%) too high. In rev-vdW-DF2, 29 differences between them of over 0.2 eV (0.87 on average) were 58% off, and 86% had the right sign. So rev-vdW-DF2 missed our pass mark (0.2 eV and 25%, with differences under 50% off and 85% right in sign). RPBE met it. Trends between faces are barely tested. No measured case had a halogen, a precursor or a large ligand, or was on Mo or a silicide.", "In all 26 whole reactions that were checked against tabulated enthalpies (of metal halides, carbonyls and RuO₄), all four methods put the way from the gaseous precursor to the film too far uphill, by a mean 1.6 to 1.9 eV a molecule (47% to 57% of the mean size). Their spread doesn't show this error, and how it's shared among the steps is unknown.", "A random 162 steps were searched again on PET-MAD alone, about three times as hard and from another seed. In rev-vdW-DF2 its top was over 0.1 eV lower (about 14% of a typical barrier) in 24, and that much higher in 11. Only 10 of the lower ones were converged saddles that lead to the products, and those were at most 0.5 eV lower.", "As a test of the program alone, VASP made r²SCAN+rVV10 single points on the same structures for 1099 steps of smaller fragments without spin. Its barriers differed from our DFT code's by a mean 0.004 eV (0.6% of their mean size), and by at most 0.03."], "outcome": "The top is a saddle that was converged on DFT's forces, with a negative curvature along its mode. DFT relaxations from its two sides gave the structures before and after it. Those could stop at 0.05 eV/Å, so either may be a shelf and no true minimum.", "top_above_the_reactants_eV": {"rev-vdW-DF2": 0.74, "r²SCAN+rVV10": 0.82, "optB88-vdW": 0.71, "RPBE": 0.72, "range": "0.11 eV, 15% of their mean size (0.11 eV without RPBE)"}, "reaction_energy_eV": {"rev-vdW-DF2": 0.52, "r²SCAN+rVV10": 0.64, "optB88-vdW": 0.47, "RPBE": 0.39, "range": "0.25 eV, 50% of their mean size (0.17 eV without RPBE)", "signs": "agree"}, "rates": {"about": "By transition-state theory, at kT/h over the highest in free energy of the top and the two sides, with no tunnelling, diffusion or count of equivalent paths. Where two fragments meet, a constant is per site, and is to be multiplied by both coverages. The adsorbate's atoms vibrate harmonically on a rigid slab, with imaginary modes and those under 50 cm⁻¹ raised to that, which understates the entropy of what is loosely bound.", "°C": [200, 300, 400], "forward": {"rev-vdW-DF2_zero_point_change_to_the_top_eV": -0.03, "rev-vdW-DF2_prefactor_over_the_top_at_300_°C_per_s": "6.8e+12", "log10_rate_constant_per_s": {"rev-vdW-DF2": [5.3, 6.6, 7.6], "r²SCAN+rVV10": [4.4, 5.9, 6.9], "optB88-vdW": [5.5, 6.8, 7.7], "RPBE": [5.5, 6.8, 7.7], "range": [1.1, 0.9, 0.8], "range_without_RPBE": [1.1, 0.9, 0.8]}}, "backward": {"rev-vdW-DF2_zero_point_change_to_the_top_eV": -0.02, "rev-vdW-DF2_prefactor_over_the_top_at_300_°C_per_s": "2.7e+12", "log10_rate_constant_per_s": {"rev-vdW-DF2": [10.3, 10.7, 10.9], "r²SCAN+rVV10": [10.6, 10.9, 11.2], "optB88-vdW": [10.0, 10.5, 10.8], "RPBE": [9.1, 9.7, 10.1], "range": [1.5, 1.2, 1.1], "range_without_RPBE": [0.6, 0.4, 0.4]}}}, "in_rev-vdW-DF2": {"apart": {"AlCpCl*": "Al to 4 Al and 1 Ta; Cl to 1 Al", "AlCl*": "Al to 4 Al and 1 Ta", "(Cp)*": "C to 1 Al (×2)"}, "along_the_path": {"before": {"eV_against_the_top_on_the_structures_mesh": -0.73, "parting_Al1–C6_Å": 2.11, "bonded": "Al to 4 Al and 1 Ta; Cl to 1 Al"}, "top": {"eV_against_the_top_on_the_structures_mesh": 0.0, "parting_Al1–C6_Å": 2.59, "bonded": "Al to 3 Al and 1 Ta; C to 1 Al"}, "after": {"eV_against_the_top_on_the_structures_mesh": -0.23, "parting_Al1–C6_Å": 3.81, "bonded": "Al to 4 Al and 1 Ta; C to 1 Al (×2)"}}, "at_the_top": {"bonds_to_the_slab_Å": {"Al1–Al(s)": [2.64, 2.81, 3.01], "Al1–Ta(s)": [2.64], "C4–Al(s)": [2.37]}, "own_bonds_Å": {"C2–C4": 1.42, "C4–C6": 1.44, "C6–C8": 1.44, "C2–C10": 1.41, "C8–C10": 1.4, "Al1–Cl12": 2.16}, "bader_charge_e": -0.64, "bader_charges_e": {"Al1": 0.89, "C2": -0.13, "C4": -0.29, "C6": -0.3, "C8": -0.13, "C10": -0.04, "Cl12": -0.82}, "work_function_eV": {"clean": 4.01, "with_it": 4.27}, "d_band_centre_of_the_bonded_atoms_when_clean_eV": 0.47, "largest_move_of_a_slab_atom_Å": 0.22, "wavenumbers_cm-1": "88i 47 58 69 76 108 111 152 181 208 227 474 563 569 705 735 755 792 822 845 865 978 1003 1045 1058 1104 1225 1313 1350 1406 1425 3014 3094 3114 3118 3140", "structure_Å": "Al1 0.00 0.00 1.31; C2 3.42 -3.05 2.56; H3 4.39 -3.54 2.56; C4 3.20 -1.66 2.38; H5 3.96 -0.87 2.42; C6 1.78 -1.43 2.53; H7 1.43 -0.49 2.99; C8 1.17 -2.71 2.77; H9 0.12 -2.86 3.00; C10 2.18 -3.68 2.77; H11 2.02 -4.76 2.87; Cl12 -1.25 -0.04 3.08; Ta(s) -0.43 -0.17 -1.28; Al(s) 0.95 -2.33 0.06; Al(s) -1.77 2.04 -0.02; Al(s) 1.01 2.15 0.16; Al(s) 3.66 -2.25 0.13"}}, "run_times": ["a search for a fragment's poses with the learned potential PET-MAD (96 atoms): 706 s on 16 vCPUs (AMD EPYC).", "a search for a step's saddles with the learned potential PET-MAD (96 atoms): 1,182 s on 16 vCPUs (Intel Xeon).", "rev-vdW-DF2 search for a saddle and its ends in our DFT code, with the learned potential PET-MAD choosing the steps, 2 runs (96 atoms): 613 to 1,352 s each on 16 vCPUs (AMD EPYC).", "rev-vdW-DF2 relaxation of a slab in our DFT code (84 atoms): 35 s on 16 vCPUs (AMD EPYC).", "rev-vdW-DF2 single point on a slab in our DFT code, with a search for lower electronic states, 3 runs (84 to 96 atoms): 18 to 240 s each on 16 vCPUs (AMD EPYC).", "r²SCAN+rVV10 single point on a slab in our DFT code, with a search for lower electronic states, 2 runs (84 to 96 atoms): 126 to 209 s each on 16 vCPUs (AMD EPYC, Intel Xeon).", "optB88-vdW single point on a slab in our DFT code, with a search for lower electronic states, 2 runs (84 to 96 atoms): 29 to 69 s each on 16 vCPUs (AMD EPYC).", "RPBE single point on a slab in our DFT code, with a search for lower electronic states, 2 runs (84 to 96 atoms): 28 to 31 s each on 16 vCPUs (AMD EPYC).", "searches for saddles and their ends with a learned potential, and not DFT (96 atoms): 32 s on one shared H100.", "rev-vdW-DF2 force constants of an adsorbate by finite differences in our DFT code, 2 runs (96 atoms): 1,248 to 1,927 s each on 16 vCPUs (Intel Xeon)."]}